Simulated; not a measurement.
{"formula": "Y4Pd3Ge", "space_group": "Pmm2", "property": "surface energy and work function", "of": {"face": "(0 0 1)", "terminations": ["Y, with Ge at 0.58 Å beneath it as cut", "Y, with Pd at 0.57 Å, Pd at 2.37 Å, Y at 2.96 Å and Y at 5.32 Å beneath it as cut"]}, "method": {"name": "r²SCAN on a slab", "program": "dft", "known_error": "In our r²SCAN tests, work functions were 0.2 eV too low on average and up to 0.7 (37 faces of 16 crystals), and five elements' mean surface energies within 21% of measurement; compounds' are untested."}, "notes": ["The surface stress is rough: in our test on one face of a metal, it went from 0.8 to 1.9 N/m with the mesh and the thickness.", "The cut breaks 5.9 Y–Ge (2.99 Å) and 5.9 Y–Pd (2.98 Å) bonds per nm², for the two new faces together.", "The slab's two sides differ, so its energy and stress are their means, and any pair of numbers is in the order of the terminations.", "The slab is bare and stoichiometric. A learned potential (PET-OMat) chose its cut and starting positions, from which r²SCAN relaxed it, with its middle held. A reconstruction may have been missed, and no other thickness was tried."], "structure": {"cell": {"a": 3.902, "b": 4.343, "c": 10.699}, "sites": [["Y", "1a", 0, 0, 0], ["Y", "1b", 0, 0.5, 0.2773], ["Y", "1c", 0.5, 0, 0.498], ["Y", "1d", 0.5, 0.5, 0.7749], ["Pd", "1a", 0, 0, 0.7217], ["Pd", "1b", 0, 0.5, 0.5534], ["Pd", "1c", 0.5, 0, 0.2185], ["Ge", "1d", 0.5, 0.5, 0.0546]], "relaxed_in": "r²SCAN", "starting_structure": "a calculated one from the Alexandria database", "slab": {"atoms": 8, "thickness_A": 10.7, "surface_cell": {"a": 3.9, "b": 4.34, "gamma": 90.0}}}, "values": {"mean_surface_energy_J_per_m2": 0.93, "work_function_eV": [2.97, 3.01], "mean_tensile_surface_stress_averaged_over_directions_N_per_m": 1.1, "outer_atoms_move_out_from_slab_middle_A": [{"Y": -0.1}, {"Y": -0.12}]}, "ground_state": {"method": "r²SCAN", "program": "dft", "energy_above_hull_meV_per_atom": 24, "magnetic_order": "none"}, "notes_on_the_results": {"notes": ["Another cut of this face gives 1.0 J/m², as the mean of its two sides."]}, "run_times": {"this_property": ["The learned potential PET-OMat, first guess at the structure, which DFT may not use (8 atoms): 8 s on 4 vCPUs (AMD EPYC).", "The learned potential PET-OMat, screening and relaxations of candidate slabs, 3 runs (at most 112 atoms): from 21 s (1 face) to 2.1 min (13 faces) on 16 vCPUs (Intel Xeon), summing to 3.1 min.", "r²SCAN relaxation in a fixed cell, 5 runs (cell with vacuum): from 13 s (8 atoms, 90 k-points, 4 steps) to 3.4 min (24 atoms, 40 k-points, 4 steps) on 16 vCPUs, summing to 6.3 min.", "r²SCAN single point, 2 runs (8 atoms, 182 k-points, cell with vacuum): 49 to 52 s each on 4 vCPUs (Intel Xeon).", "r²SCAN single point, 6 runs: from 31 s (8 atoms, 1,274 k-points) to 60 s (8 atoms, 1,190 k-points) on 16 vCPUs, summing to 4.3 min.", "Together these used 3.8 vCPU-hours.", "These runs were for 5 cuts of its faces together."]}}